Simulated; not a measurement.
{"formula": "Cs2NaCmF6", "space_group": "Fm-3m", "property": "band gap", "method": {"name": "HSE06, without phonons or spin–orbit coupling, but for the values that name the coupling", "program": "dft", "known_error": "We have no test on such magnets, and in our tests on four magnetic dioxides of actinides HSE06 missed the measured gap by 0.3 eV on average."}, "notes": ["That is with the moments along c, and is only an estimate, since a magnet's band edges may be other states in the two methods.", "The remaining notes are on the crystal's structure and ground state.", "Nearly all the compounds of Cm from which the hull is built are copies of like elements' compounds, so a missing competing phase is likelier than usual.", "r²SCAN can choose the wrong magnetic order, or give one to a crystal that really has none."], "caution": "The crystal's structure or ground state is in some doubt; see the notes after the results.", "structure": {"cell": {"a": 9.166}, "sites": [["Cs", "8c", 0.25, 0.25, 0.25], ["Na", "4a", 0, 0, 0], ["Cm", "4b", 0.5, 0.5, 0.5], ["F", "24e", 0.2522, 0, 0]], "relaxed_in": "r²SCAN", "starting_structure": "a guess, made by putting other elements into another crystal's structure, with its cell estimated from like compounds, by learned potentials and a fit to DFT's volumes"}, "values": {"band_gap_eV": 6.49, "gap_type": "direct", "valence_top_at": "Γ", "conduction_bottom_at": "Γ", "least_direct_gap_eV": 6.49, "band_gap_with_spin_orbit_eV": 5.76}, "ground_state": {"method": "r²SCAN", "program": "dft", "energy_above_hull_meV_per_atom": 7, "band_gap_eV": 4.43, "band_gap_with_spin_orbit_eV": 3.7, "magnetic_order": "ferromagnetic", "kind_of_order_is_decided_in_this_method": false}, "notes_on_the_results": {"notes": ["Both edges belong to the majority spin.", "The gap with spin–orbit coupling is HSE06's, less the 0.73 eV that the coupling takes from the gap in r²SCAN on this structure.", "The remaining notes are on the crystal's structure and ground state.", "The magnetic order is undecided, since the lowest states are too close to rank with confidence."]}, "run_times": {"this_property": ["HSE06 single point with band energies (10 atoms, 3×3×3 k-mesh, bands at 3 k-points, spin-polarised): 50 s on 16 vCPUs (Intel Xeon)."]}}